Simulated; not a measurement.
{"formula": "Sr3GaSb3", "space_group": "P2_1/c", "property": "band gap under pressure", "method": {"name": "r²SCAN+rVV10, from cells of slightly less and more volume with the shape and atoms relaxed, at 0 K", "program": "dft", "known_error": "In our tests of r²SCAN on nine mostly stiff crystals without moments, the gap's dE/d ln V was on average 1.0 eV from the measured one and its dE/dP 7 meV per GPa, though a soft crystal's error per GPa can be many times that."}, "notes": ["The slopes leave out spin–orbit coupling, which can change them.", "The remaining notes are on the crystal's structure and ground state.", "Without spin–orbit coupling, a narrow gap in r²SCAN+rVV10 of a compound of Sb, Te, Hg or Tl can be too wide as well as too narrow.", "With spin–orbit coupling a gap in r²SCAN+rVV10 is usually too narrow, so it needn't be nearer the real one than the gap without."], "caution": "The crystal's structure or ground state is in some doubt; see the notes after the results.", "values": {"gap_slope_with_pressure_meV_per_GPa": -41.0, "gap_slope_with_log_volume_eV": 1.61, "least_direct_gap_slope_with_log_volume_eV": 1.42, "hydrostatic_bulk_modulus_GPa": 39.3}, "measured": ["Measured: bulk modulus 39.4 GPa (polycrystal, 98% dense, 300 K, ultrasonic sound velocities)."], "structure": {"cell": {"a": 11.739, "b": 14.505, "c": 13.486, "beta": 124.99}, "sites": [["Sr", "4e", 0.079, 0.0674, 0.1644], ["Sr", "4e", 0.1366, 0.7496, 0.6588], ["Sr", "4e", 0.139, 0.0711, 0.6817], ["Sr", "4e", 0.3517, 0.5756, 0.0242], ["Sr", "4e", 0.381, 0.5953, 0.5382], ["Sr", "4e", 0.4029, 0.2174, 0.5906], ["Ga", "4e", 0.1289, 0.2451, 0.3215], ["Ga", "4e", 0.3717, 0.0909, 0.1885], ["Sb", "4e", 0.1101, 0.7414, 0.8996], ["Sb", "4e", 0.1147, 0.0905, 0.426], ["Sb", "4e", 0.1547, 0.0994, 0.9492], ["Sb", "4e", 0.3513, 0.5673, 0.7747], ["Sb", "4e", 0.3659, 0.2377, 0.3197], ["Sb", "4e", 0.3913, 0.5931, 0.2959]], "relaxed_in": "r²SCAN+rVV10", "starting_structure": "a measured one from the Crystallography Open Database"}, "ground_state": {"method": "r²SCAN+rVV10", "program": "dft", "energy_above_hull_meV_per_atom": 0, "band_gap_eV": 0.55, "band_gap_with_spin_orbit_eV": 0.38, "magnetic_order": "none"}, "notes_on_the_results": {"notes": ["With 2% less and more volume (steps of 0.02 in ln V), and the shape and atoms relaxed, the pressure changes by +0.82 and −0.75 GPa, which is a bulk modulus of 39.3 GPa. Each 1% of volume changes a by 0.34%, b by 0.33% and c by 0.32%, and the angles too.", "The r²SCAN+rVV10 gap changes by −34 meV when squeezed and by +31 meV when stretched, so dE/d ln V is 1.61 eV and dE/dP is −41.0 meV per GPa.", "The least direct gap changes by −30 meV when squeezed and by +27 meV when stretched, so its dE/d ln V is 1.42 eV and its dE/dP is −36.1 meV per GPa.", "The remaining notes are on the crystal's structure and ground state.", "The ground state's band edges weren't searched for again with spin–orbit coupling, so its gap with that may be too wide."]}, "run_times": {"this_property": ["r²SCAN+rVV10 relaxation in a fixed cell, 7 runs (56 atoms, 24 k-points): from 67 s (1 step) to 4.3 min (4 steps) on 16 vCPUs (Intel Xeon), summing to 20 min.", "r²SCAN+rVV10 single point with band energies, 3 runs (56 atoms, 16 k-points, bands at 30 k-points): 95 s to 3.0 min each on 16 vCPUs (Intel Xeon), summing to 7.5 min.", "Together these used 7.3 vCPU-hours."]}}